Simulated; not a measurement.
{"formula": "CuFe2O4", "space_group": "Imma", "property": "the electronic and static permittivities, Born charges and optical vibrations at Γ", "method": {"name": "the dielectric response, starting from the crystal as relaxed in r²SCAN+rVV10", "program": "our DFT code", "run_in": "r²SCAN+rVV10, with HSE06's ε∞", "as_run": ["Our DFT code calculated the vibrations at Γ and the Born charges in r²SCAN+rVV10, from the forces and the Berry phases with atoms moved, for the relaxed crystal, in its magnetic order. Perturbation theory here doesn't take that functional with spin, so the electronic permittivity is HSE06's, on the same structure. In our tests HSE06's electronic permittivity was 5% below the measured one in MnO, and 7 to 25% below PBEsol+U's in four oxides."], "by_quantity": ["birefringence: HSE06, on the structure from r²SCAN+rVV10, of the electrons alone, at long wavelengths; in size", "electronic permittivity: HSE06, on the structure from r²SCAN+rVV10", "refractive index: HSE06, on the structure from r²SCAN+rVV10, of the electrons alone, at long wavelengths"], "in_general": "Perturbation theory gives the electronic permittivity and, except in most magnets, the Born charges. Where it can't take the ground state's functional, another stands in. Harmonic vibrations give the ions' part. Against measurements, r²SCAN's electronic permittivity was typically 5% off (HSE06's 2%), at worst 31% high or 66% low, and the top frequency 3%. Across 120 crystals, r²SCAN's static permittivity was typically 4% off below 20, and 21% above. Our DFT code gives the electrons' response and force constants. A repeat uses VASP. Our own scripts take slopes where runs give only forces or Berry phases, impose symmetry and sum rules, find the modes, and apply Gonze and Lee's formulas.", "caveats": ["CuFe₂O₄ is a mostly inverse spinel, cubic when quenched and tetragonal when cooled slowly, with Cu and Fe mixed on the octahedral sites. This is an ordered model of the wholly inverse one, in Imma."]}, "notes": ["Our DFT code calculated the vibrations at Γ and the Born charges in r²SCAN+rVV10, from the forces and the Berry phases with atoms moved, for the relaxed crystal, in its magnetic order. Perturbation theory here doesn't take that functional with spin, so the electronic permittivity is HSE06's, on the same structure. In our tests HSE06's electronic permittivity was 5% below the measured one in MnO, and 7 to 25% below PBEsol+U's in four oxides."], "structure": {"cell": {"a": 5.759, "b": 5.734, "c": 8.79}, "sites": [["Cu", "4a", 0, 0, 0], ["Fe", "4c", 0.25, 0.25, 0.25], ["Fe", "4e", 0, 0.25, 0.6114], ["O", "8h", 0, 0.0134, 0.2661], ["O", "8i", 0.2323, 0.25, 0.0139]], "relaxed_in": "r²SCAN+rVV10", "starting_structure": "a guess, made by putting its elements into the structure of NiFe2O4 from the Materials Project"}, "values": {"electronic_permittivity": "5.47 (in HSE06, on the structure from r²SCAN+rVV10)", "static_permittivity": 17.8, "refractive_index": "2.339 (in HSE06, on the structure from r²SCAN+rVV10)", "birefringence": "0.16 (in HSE06, on the structure from r²SCAN+rVV10)", "lowest_optical_vibration_at_Γ_in_cm⁻¹": "108 (in r²SCAN+rVV10)", "highest_vibration_at_Γ_without_the_longitudinal_shift_in_cm⁻¹": "676 (in r²SCAN+rVV10)", "highest_vibration_at_Γ_with_the_longitudinal_shift_in_cm⁻¹": 740}, "notes_on_the_results": {"notes": ["Electronic permittivity ε∞, with the ions held: 5.61 along a, 5.77 along b and 5.03 along c, with a mean of 5.47. Well below the gap and above the vibrations, the mean gives a refractive index of 2.339, and the birefringence is 0.160.", "Born charges in e, as means over directions: Cu +1.94 (principal values +1.30, +2.00 and +2.53), Fe1 +4.32 (principal values +3.72, +3.87 and +5.36), Fe2 +3.34, O1 −2.64 (principal values −3.73, −2.71 and −1.48), O2 −2.16 (principal values −3.05, −1.76 and −1.67).", "Static permittivity, with the ions free and the cell held: 23.5 along a, 12.8 along b and 17.0 along c, with a mean of 17.8. Of the 12.3 that the ions add to the mean, 3.23 comes from the vibration at 286 cm⁻¹ (kinetic energy 62% O, 20% Fe and 18% Cu), 2.72 from that at 264 cm⁻¹ (63% O and 29% Fe) and 1.16 from that at 318 cm⁻¹ (57% Fe, 31% O and 13% Cu). The lowest vibration that adds 0.1 or more is at 122 cm⁻¹ (77% Fe and 18% Cu), and adds 0.72. The polar vibrations' mean frequency, weighted by what each adds and taken over inverse squares, is 258 cm⁻¹.", "Optical vibrations at Γ, without the longitudinal shift, run from 108 to 676 cm⁻¹, and number 39. The lowest one's kinetic energy is 80% Cu and 15% Fe, and the highest one's 99% O. With the field that a long polar wave brings, the highest frequency in any direction is 740 cm⁻¹, and that vibration's kinetic energy is 78% O and 20% Fe.", "For comparison, the crystal was relaxed again and calculated wholly in PBEsol, with a U of 7 eV on Cu and 3.5 eV on Fe, without dispersion forces. Its volume there is 1.6% larger. That gives a mean electronic permittivity of 7.58 and a static one of 17.6, with the lowest vibration at 105 cm⁻¹."]}, "run_times": {"this_calculation": ["Our DFT code, r²SCAN+rVV10 finite-difference Γ-point phonons with their ground state (14 atoms, 300 k-points, spin-polarised): 19 min on 16 vCPUs (Intel Xeon).", "Our DFT code, r²SCAN+rVV10 single point with Berry-phase polarisation, 16 runs (14 atoms, 7×7×7 k-mesh, spin-polarised): 47 s to 3.7 min each on 16 vCPUs, summing to 28 min.", "Our DFT code, HSE06 single point (14 atoms, 72 k-points, spin-polarised): 61 s on 16 vCPUs (Intel Xeon).", "Our DFT code, HSE06 DFPT permittivity and Born charges with their ground state (14 atoms, 72 k-points, spin-polarised): 3.3 h on 32 vCPUs (AMD EPYC).", "Our DFT code, PBEsol+U single point, 5 runs (14 atoms, spin-polarised): from 9 s (72 k-points) to 24 s (48 k-points, light settings) on 4 vCPUs (Intel Xeon), summing to 77 s.", "Our DFT code, PBEsol+U search for the lowest filling of the orbitals, 2 runs (14 atoms, 16 k-points, spin-polarised, light settings): 6 to 7 s each on 4 vCPUs (Intel Xeon).", "Our DFT code, PBEsol+U relaxation (14 atoms, 72 k-points, spin-polarised, 5 steps): 19 s on 4 vCPUs (Intel Xeon).", "Our DFT code, PBEsol+U single point with band energies (14 atoms, 245 k-points, bands at 94 k-points, spin-polarised): 12 s on 16 vCPUs (Intel Xeon).", "Our DFT code, PBEsol+U single point with band energies, 2 runs (14 atoms, 245 k-points, spin-polarised): 12 s (bands at 15 k-points) and 13 s (bands at 12 k-points) on 4 vCPUs (AMD EPYC).", "Our DFT code, PBEsol+U DFPT Γ-point phonons, permittivity and Born charges with their ground state (14 atoms, 5×5×5 k-mesh, 6×6×6 k-mesh for the field's response in a reduced basis, spin-polarised): 8.5 min on 16 vCPUs (Intel Xeon).", "Together these used 120 vCPU-hours."]}}